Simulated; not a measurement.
{"formula": "LiBrO4·3H2O", "space_group": "P6_3mc", "property": "band gap under pressure", "method": {"name": "r²SCAN+rVV10, from cells of slightly less and more volume with the shape and atoms relaxed, at 0 K", "program": "dft", "known_error": "In our tests of r²SCAN on nine mostly stiff crystals without moments, the gap's dE/d ln V was on average 1.0 eV from the measured one and its dE/dP 7 meV per GPa, though a soft crystal's error per GPa can be many times that."}, "notes": ["Its molecules, chains or layers are only weakly bound to one another, so the modulus, and any slope per GPa, is rough.", "The remaining notes are on the crystal's structure and ground state.", "The gap in r²SCAN+rVV10 is typically 20 to 30% too narrow, by our tests."], "structure": {"cell": {"a": 7.719, "c": 5.309}, "sites": [["Li", "2a", 0, 0, 0], ["H", "12d", 0.0652, 0.3301, 0.2463], ["Br", "2b", "1/3", "2/3", 0.7861], ["O", "2b", "1/3", "2/3", 0.0908], ["O", "6c", 0.1209, 0.8791, 0.2498], ["O", "6c", 0.4475, 0.5525, 0.6802]], "relaxed_in": "r²SCAN+rVV10", "starting_structure": "a measured one from the Crystallography Open Database"}, "values": {"gap_slope_with_pressure_meV_per_GPa": -119, "gap_slope_with_log_volume_eV": 3.03, "least_direct_gap_slope_with_log_volume_eV": 3.27, "hydrostatic_bulk_modulus_GPa": 25.4}, "ground_state": {"method": "r²SCAN+rVV10", "program": "dft", "energy_above_hull_meV_per_atom": 93, "band_gap_eV": 4.06, "magnetic_order": "none"}, "notes_on_the_results": {"notes": ["With 2% less and more volume (steps of 0.02 in ln V), and the shape and atoms relaxed, the pressure changes by +0.54 and −0.48 GPa, which is a bulk modulus of 25.4 GPa. Each 1% of volume changes a by 0.21% and c by 0.58%.", "The r²SCAN+rVV10 gap changes by −62 meV when squeezed and by +60 meV when stretched, so dE/d ln V is 3.03 eV and dE/dP is −119.3 meV per GPa.", "The least direct gap changes by −65 meV when squeezed and by +66 meV when stretched, so its dE/d ln V is 3.27 eV and its dE/dP is −128.5 meV per GPa.", "The remaining notes are on the crystal's structure and ground state.", "Its volume ends 7% smaller than in the measured structure from which it began. The calculation leaves out thermal and zero-point expansion."]}, "run_times": {"this_property": ["r²SCAN+rVV10 relaxation in a fixed cell, 5 runs (30 atoms, 175 k-points): from 11 s (1 step) to 22 s (5 steps) on 16 vCPUs (AMD EPYC), summing to 77 s.", "r²SCAN+rVV10 single point with band energies, 3 runs (30 atoms, 45 k-points, bands at 26 k-points): 7 to 10 s each on 16 vCPUs (AMD EPYC), summing to 26 s.", "Together these used 27 vCPU-minutes."]}}